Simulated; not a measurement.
{"molecule": "GaF3(SMe2)", "what": "The cross section and rate for the ionisation of (dimethyl sulfide)trifluorogallium by electrons, with its polarisability, in the gas", "formula": "C2H6F3GaS", "ligands": {"SMe2": "dimethyl sulfide"}, "about": "Each species is calculated as one molecule in vacuum, in its lowest form found. Molecules are chosen to fill series, and some have never been made.", "series": ["The ions of MF3(SMe2), in the gas", "The ions of Ga(SMe2)X3, in the gas", "The ions of GaF3L (L neutral), in the gas"], "method": {"structure": "The lowest form found of the neutral, a singlet, from starts that the learned potential OrbMol-v2 proposed. It was relaxed in ωB97X-D3(BJ), in PySCF.", "cross_section": "The binary-encounter-Bethe (BEB) model of Kim and Rudd (Phys. Rev. A 50, 3954), a formula with no fitted constant, on the binding and kinetic energies of Hartree–Fock orbitals from PySCF 2.15.1. Those are in def2-TZVP. The level with the largest share (94%) of the orbital that ωB97X-D3(BJ)'s ion lacks is moved to ωB97M-V's vertical ionisation energy, as is any that lies above that, and the others keep Hartree–Fock's energies, which are often too deep. The rates depend strongly on those levels, so they're rougher than the peak. It's the total over all the ions that a collision gives, but leaves out excitation followed by autoionisation. Orbitals of like energies are listed together. Atoms beyond Ne have that basis uncontracted, and SBKJC core potentials, after Huo and Kim (Chem. Phys. Lett. 319, 576). Ionisation from those cores is left out.", "on_G₀W₀'s_levels": "The same sum, on ωB97X-D3(BJ)'s orbitals in that basis, with their binding energies from PySCF's G₀W₀ (density-fitted, by analytic continuation), and with no level moved. Each estimates a band of the photoelectron spectrum, without spin–orbit coupling, though beyond about 20 eV a real band often breaks up into satellites. Levels that DFT puts deeper than 40 eV only keep DFT's energies, and are marked so. A level's make-up is Löwdin's, in the free atoms' orbitals.", "dipole_and_polarisability": "ωB97M-V without its VV10 term, in PySCF, with all electrons in x2c-TZVPPall and diffuse functions. The polarisability is the electronic part alone, from the dipole in small static fields."}, "checks_against_measurements": ["On 13 measured peak cross sections of main-group molecules (etchants, CO2 and halides of Si, Ga, Ge and Sn), BEB on Hartree–Fock's levels is off by a mean of 1.54 Å² (20.6%), and it misses the limits that were set beforehand (20% in values, 50% in their differences, and 85% of those with the right sign). Its mean signed error is -9.8%, and its largest is 3.71 Å². Its differences between related molecules are 38% off, and 10 of the 11 that are clearly not zero have the right sign. On those 13, BEB on G₀W₀'s levels is off by 22.7%, and misses the limits too. On 7 more (alcohols, oxides of nitrogen and C2H2), which are too few to judge, the two are off by 12.5% and 20.6%, or 16.1% and 19.5% with a rough value for SiMe4.", "The rates, and the cross sections away from the peak, aren't checked.", "On 240 measured photoelectron bands up to 20 eV, of 50 small closed-shell molecules with no metal (matched in order), G₀W₀ is off by a mean of 0.24 eV (1.6%) and at most 1.0 eV, which passes the limit of 3% that was set beforehand. On 58 measured first bands of closed shells, many with heavy atoms, G₀W₀ is off by a mean of 0.15 eV (1.3%) and at most 0.5 eV, which passes the limit of 3% that was set beforehand. Radicals' aren't checked.", "On 16 measured polarisabilities (of hydrides, halides, three metallocenes and OsO4), ωB97M-V is off by a mean of 0.31 Å³ (3.6%), which passes the limit of 6% that was set beforehand, as do its trends. It had no case like this one, so this counts as unchecked."], "vertical_ionisation_energy_eV": {"ωB97M-V": 11.07, "PBE0-D3(BJ)": 10.87, "r²SCAN-D4": 10.59, "B2GP-PLYP-D3(BJ)": 11.11, "CCSD(T)": 11.25}, "Hartree–Fock_orbitals_[binding_eV,kinetic_eV,electrons]": [[12.0, 31.1, 2, "moved to the ionisation energy"], [13.8, 31.9, 2], [15.1, 30.1, 2], [15.9, 86.8, 10], [16.4, 72.0, 2], [16.6, 47.9, 2], [16.9, 78.2, 2], [17.0, 47.5, 2], [17.3, 40.7, 2], [17.8, 32.4, 2], [18.0, 40.0, 2], [18.9, 51.7, 2], [23.7, 27.3, 2], [27.3, 34.2, 2], [30.9, 33.1, 2], [32.7, 345.1, 10], [41.1, 107.5, 6], [123.9, 166.5, 6], [179.8, 88.4, 2], [307.5, 435.9, 4], [713.8, 1013.4, 6]], "BEB_cross_section_Å²": {"12 eV": 0.0968, "15 eV": 0.486, "20 eV": 2.52, "30 eV": 6.75, "50 eV": 11.1, "70 eV": 12.7, "100 eV": 13.1, "200 eV": 11.4, "500 eV": 7.33, "1000 eV": 4.65}, "its_peak": {"eV": 96, "Å²": 13.1}, "BEB_rate_coefficient_for_Maxwellian_electrons_m³_per_s": {"kT = 2 eV": {"value": 8.8e-17, "with_the_methods'_highest_and_lowest_ionisation_energies": [8.2e-17, 1.1e-16]}, "kT = 3 eV": {"value": 1e-15, "with_the_methods'_highest_and_lowest_ionisation_energies": [9.8e-16, 1.1e-15]}, "kT = 5 eV": {"value": 9.3e-15, "with_the_methods'_highest_and_lowest_ionisation_energies": [9.1e-15, 9.8e-15]}, "kT = 10 eV": {"value": 6.5e-14, "with_the_methods'_highest_and_lowest_ionisation_energies": [6.4e-14, 6.6e-14]}}, "on_G₀W₀'s_levels": {"G₀W₀_levels_[binding_eV,kinetic_eV,electrons,make-up]": [[11.4, 40.0, 2, "66% S 3p"], [13.1, 43.6, 2, "39% S 3p, 25% F 2p"], [13.6, 95.4, 2, "97% F 2p"], [13.7, 89.3, 8, "97% F 2p"], [14.4, 64.8, 2, "67% F 2p"], [14.5, 44.9, 2, "41% C 2p, 25% F 2p"], [14.9, 65.2, 2, "63% F 2p"], [14.9, 77.1, 2, "85% F 2p"], [15.8, 29.4, 2, "58% C 2p, 33% H 1s"], [16.2, 27.3, 2, "53% C 2p, 23% H 1s"], [16.4, 55.7, 2, "49% F 2p, 22% C 2p"], [16.8, 25.5, 2, "55% C 2p, 27% H 1s"], [17.3, 35.2, 2, "31% C 2p, 21% F 2p"], [21.3, 30.3, 2, "26% S 3s, 25% H 1s"], [24.3, 36.7, 2, "52% C 2s, 34% H 1s"], [26.9, 32.9, 2, "39% S 3s, 27% C 2s"], [27.0, 344.5, 10, "96% Ga 3d"], [35.2, 107.7, 6, "87% F 2s"], [105.7, 165.3, 6, "100% Ga 3p", "DFT's"], [156.6, 87.8, 2, "100% Ga 3s", "DFT's"], [281.4, 435.5, 4, "99% C 1s", "DFT's"], [672.2, 1012.9, 6, "100% F 1s", "DFT's"]], "BEB_cross_section_Å²": {"12 eV": 0.0526, "15 eV": 0.671, "20 eV": 3.51, "30 eV": 8.35, "50 eV": 13.2, "70 eV": 14.8, "100 eV": 15.1, "200 eV": 13.1, "500 eV": 8.36, "1000 eV": 5.29}, "its_peak": {"eV": 92, "Å²": 15.2}, "BEB_rate_coefficient_for_Maxwellian_electrons_m³_per_s": {"kT = 2 eV": 1.1e-16, "kT = 3 eV": 1.3e-15, "kT = 5 eV": 1.2e-14, "kT = 10 eV": 8e-14}, "agreement": "Its first level, at 11.37 eV, is 3% above ωB97M-V's vertical ionisation energy. Its peak is 16% above that on Hartree–Fock's levels, and its rate at kT = 3 eV is 32% above theirs."}, "in_ωB97M-V": {"dipole_moment_D": 6.57, "mean_polarisability_Å³": 10.6}, "atoms_in_ωB97X-D3(BJ)_Å": "Ga 0.000 0.000 0.000; F 0.625 1.475 -0.759; F -1.631 -0.446 -0.486; F 0.500 -0.228 1.672; C 0.993 -1.014 -2.829; S 1.335 -1.586 -1.159; C 2.932 -0.826 -0.834; H 1.076 0.080 -2.873; H -0.037 -1.316 -3.063; H 1.690 -1.495 -3.528; H 3.696 -1.304 -1.460; H 3.154 -1.001 0.227; H 2.876 0.254 -1.026", "run_times": ["ωB97X-D3(BJ) relaxations of a neutral species, with its vibrations, and its single points in four functionals and with spin–orbit coupling, and its ions at that structure, its Hartree–Fock orbitals and its dipole in small fields, in PySCF (13 atoms): 301 s on 8 vCPUs (AMD EPYC).", "ωB97X-D3(BJ) single points of a neutral and its cation, with the neutral's Hartree–Fock orbitals and G0W0 levels, in PySCF (13 atoms): 146 s on 8 vCPUs (AMD EPYC)."]}